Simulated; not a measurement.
{"formula": "Cr5Al", "space_group": "Cmmm", "property": "optical response and colour of a metal", "method": {"name": "r²SCAN", "program": "dft", "known_error": "In our tests on 21 metals, its reflectance near 633 nm missed the measured one by 4 percentage points in the median, but by 19 to 28 in copper, TiN and AuAl₂, and in an earlier test by 38 in VN."}, "notes": ["The spectrum is that of independent particles, without local fields or spin–orbit coupling. The free electrons' damping isn't calculated, but taken as 0.1 eV. The transitions between bands are smeared by 0.1 eV, and their lifetimes, which would smooth peaks and dips, are left out.", "A reflectance is a flat surface's at normal incidence, and the colour is that of its mirror reflection in daylight. They and ε are means over polarisations. The film is free-standing and has that mean ε, and the sunlight is AM1.5G. The sphere is far smaller than the wavelength, and a value for a range is a mean over photon energy. The dip is the lowest clear local minimum from 390 to 750 nm, and its place is only rough.", "These are the figures of the magnetic order that is given, and can change much with that order. The plasma energy and colour can be far off if the moments are false.", "The remaining notes are on the crystal's structure and ground state.", "r²SCAN puts the magnetic metals Cr, Fe and Co too low in energy beside many of their compounds, so one that has been made can seem unstable, most of all where that element is among its competing phases.", "r²SCAN can give a metal moments that are too large, or that the real one lacks, and can choose the wrong order.", "r²SCAN's large moments on Cr made several metals' volumes over 5% too large in our tests."], "caution": "Some of these results are doubtful; see the notes after them.", "structure": {"cell": {"a": 4.22, "b": 12.638, "c": 2.994}, "sites": [["Cr", "2a", 0, 0, 0], ["Cr", "4i", 0, 0.3295, 0], ["Cr", "4j", 0, 0.1643, 0.5], ["Al", "2c", 0.5, 0, 0.5]], "relaxed_in": "r²SCAN", "starting_structure": "a calculated one from the Alexandria database"}, "values": {"unscreened_plasma_energy_of_free_electrons_eV": null, "polarisation_of_plasmon_and_onset": "none, as they are those of the mean ε", "lowest_plasmon_eV": null, "interband_onset_eV": null, "reflectance_percent": {"450 nm": 51, "550 nm": 49, "633 nm": 52, "650 nm": 53}, "permittivity_at_633_nm": {"ε1": 9.5, "ε2": 24}, "dip_in_reflectance": {"wavelength_nm": 520, "reflectance_percent": 48}, "interband_ε2": {"0.5 eV": 7.5, "0.75 eV": 16, "1 eV": 25, "1.25 eV": 27, "1.5 eV": 33, "2 eV": 24, "3 eV": 23, "5 eV": 11}, "colour_CIELAB": {"L*": 76, "a*": 3, "b*": 0, "C*": 3}, "sunlight_absorbed_by_an_opaque_piece_percent": 46, "daylight_through_a_10_nm_film_percent": 21, "width_of_hyperbolic_range_eV": 0.0, "absorption_of_a_small_sphere_in_water_um2_per_um3": {"400 to 700 nm": 8.7, "700 to 1350 nm": 2.6}, "mean_interband_ε2_from_800_to_2500_nm": 23}, "ground_state": {"method": "r²SCAN", "program": "dft", "energy_above_hull_meV_per_atom": 19, "magnetic_order": "ferrimagnetic"}, "notes_on_the_results": {"notes": ["In this method it is a semimetal, whose few free carriers depend on how the Fermi level is smeared. Their plasma energy comes out about 0.4 eV (0.3 along a, 0.3 along b and 0.6 along c), which is too rough to count as a value, and the plasmon gets none either.", "Up to 8 eV, the mean ε₂ of the transitions between bands has local peaks of 35 at 1.6 eV, 24 at 3.2 eV and 5.4 at 7.5 eV. It is already over 1 at 0.3 eV, the lowest energy that is looked at, so no onset is given.", "At 633 nm, depending on the polarisation, it reflects 54% along a, 55% along b and 49% along c, a contrast of 6 points.", "The absorption of a small sphere of it in water has no strong, clear peak between 0.5 and 5 eV, but rises to 44 μm² per μm³ by 5 eV. The sphere's plasmon needs ε₁ near −3.5 and a small ε₂.", "From 3.52 eV to 3.66 eV, ε₁ is negative for one polarisation and positive for another. But to count as hyperbolic it has to be larger in size than ε₂ in both, and no such range is 0.05 eV wide. Within that stretch it comes nearest at 3.60 eV, where ε is −1.6 + 23i along a, 1.8 + 24i along b and −1.7 + 23i along c."]}, "run_times": {"this_property": ["r²SCAN single point with independent-particle optics (6 atoms, 1,080 k-points, 540-point k-mesh for the optics, 89 bands, k·p interpolation between the k-points, spin-polarised): 3.9 min on 4 vCPUs (Intel Xeon)."]}}